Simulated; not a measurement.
{"step": "cyclo[CCH(O)CH2CH2CCHCH2CH]* → CCHCH2CHCCH2CH2CHO*", "face": "Ir(111)", "about": "Part of a network of reactions for the thermal atomic layer deposition of Ir on itself. The slab was cut from the crystal at rev-vdW-DF2's lattice (a = 3.859 Å), and is 11.1 Å thick, with its lowest 67% of atoms held. In rev-vdW-DF2's tests of this slab with Cl, CO and an adatom, a finer k-mesh than the energies' moved an energy of adsorption by up to 0.02 eV (1.0%), a wider cell (where the site was the same) by 0.05 eV (2.3%), and more held layers by 0.06 eV (2.9%), where the percentages are of those energies' mean size.", "method": "Plane-wave PAW DFT in our DFT code. rev-vdW-DF2 made the structures and vibrations, from starts that learned potentials proposed, and r²SCAN+rVV10, optB88-vdW and RPBE are single points on those structures. optB88-vdW is close kin to rev-vdW-DF2, so their agreement shows little, and RPBE has no dispersion, so it binds large fragments too weakly. A star marks what is adsorbed. Each fragment is alone in its cell on a clean face, where a film that grows is crowded and rough. Energies are electronic, with no zero-point energy unless they say so. The slab is Ir96, with its lowest 64 atoms held, in a cell of 1.03 nm² by 27.5 Å, with a dipole correction. Its k-mesh is 2×2 shifted for structures and 3×3 shifted for energies, which are extrapolated from a Gaussian smearing of 0.2 eV. Each energy had a search for lower electronic states. rev-vdW-DF2's also tested for a magnet, and the other methods have spin only where it found one. Wavenumbers are with the slab held still, so by the reduced mass the stretch of a bond to one of its atoms is too low, by up to about half where that atom is much the lighter. Reactants and products are each at their lowest found, and apart, from runs that aren't among those timed here. Atoms count as bonded within 1.22 times the sum of their covalent radii plus 0.1 Å, and hollows of different stacking aren't told apart.", "search": "The learned potential PET-MAD began 18 scans and 40 guesses with the bonds half made, and refined the lowest, which it also tried at 24 other places. Another learned potential climbed from 32 copies of the lowest tops. DFT tried 2 of the lowest paths, and a lower one may exist. Moves between sites and conformers are taken to be faster than the step. One calculator jumped between all these structures, which is the likely cause of any warning on its trajectory's energy.", "known_errors": ["Against 15 barriers of small molecules on Ru, Rh, Ir and NiAl, derived from measurements (three are those of functionals that match molecular beams, one of them RPBE), the mean absolute error was 0.41 eV (46% of the mean size) in rev-vdW-DF2, 0.50 (55%) in r²SCAN+rVV10, 0.35 (39%) in optB88-vdW and 0.16 (18%) in RPBE. On average rev-vdW-DF2 put the 7 from the gas 0.56 eV (77%) too low, the 5 splittings on the surface 0.29 eV (31%) too low and the 3 recombinations 0.28 eV (22%) too high. In rev-vdW-DF2, 29 differences between them of over 0.2 eV (0.87 on average) were 58% off, and 86% had the right sign. So rev-vdW-DF2 missed our pass mark (0.2 eV and 25%, with differences under 50% off and 85% right in sign). RPBE met it. Trends between faces are barely tested. No measured case had a halogen, a precursor or a large ligand, or was on Mo or a silicide.", "A random 162 steps were searched again on PET-MAD alone, about three times as hard and from another seed. In rev-vdW-DF2 its top was over 0.1 eV lower (about 14% of a typical barrier) in 24, and that much higher in 11. Only 10 of the lower ones were converged saddles that lead to the products, and those were at most 0.5 eV lower.", "As a test of the program alone, VASP made r²SCAN+rVV10 single points on the same structures for 1099 steps of smaller fragments without spin. Its barriers differed from our DFT code's by a mean 0.004 eV (0.6% of their mean size), and by at most 0.03."], "outcome": "The top is a saddle that was converged on DFT's forces, with a negative curvature along its mode. DFT relaxations from its two sides gave the structures before and after it. Those could stop at 0.05 eV/Å, so either may be a shelf and no true minimum.", "top_above_the_reactants_eV": {"rev-vdW-DF2": 0.9, "r²SCAN+rVV10": 0.88, "optB88-vdW": 0.9, "RPBE": 0.87, "range": "0.03 eV, 3% of their mean size (0.02 eV without RPBE)"}, "reaction_energy_eV": {"rev-vdW-DF2": -0.09, "r²SCAN+rVV10": -0.24, "optB88-vdW": -0.05, "RPBE": -0.07, "range": "0.19 eV, 169% of their mean size (0.19 eV without RPBE)", "signs": "agree"}, "rates": {"about": "By transition-state theory, at kT/h over the highest in free energy of the top and the two sides, with no tunnelling, diffusion or count of equivalent paths. Where two fragments meet, a constant is per site, and is to be multiplied by both coverages. The adsorbate's atoms vibrate harmonically on a rigid slab, with imaginary modes and those under 50 cm⁻¹ raised to that, which understates the entropy of what is loosely bound.", "°C": [200, 300, 400], "forward": {"rev-vdW-DF2_zero_point_change_to_the_top_eV": -0.08, "rev-vdW-DF2_prefactor_over_the_top_at_300_°C_per_s": "2.8e+13", "log10_rate_constant_per_s": {"rev-vdW-DF2": [4.5, 6.2, 7.3], "r²SCAN+rVV10": [4.8, 6.4, 7.5], "optB88-vdW": [4.6, 6.2, 7.4], "RPBE": [4.9, 6.5, 7.6], "range": [0.4, 0.3, 0.3], "range_without_RPBE": [0.3, 0.2, 0.2]}}, "backward": {"rev-vdW-DF2_zero_point_change_to_the_top_eV": -0.05, "rev-vdW-DF2_prefactor_over_the_top_at_300_°C_per_s": "1.4e+13", "log10_rate_constant_per_s": {"rev-vdW-DF2": [3.1, 4.9, 6.1], "r²SCAN+rVV10": [1.8, 3.8, 5.2], "optB88-vdW": [3.5, 5.3, 6.5], "RPBE": [3.6, 5.3, 6.6], "range": [1.8, 1.5, 1.4], "range_without_RPBE": [1.7, 1.5, 1.3]}}}, "in_rev-vdW-DF2": {"apart": {"cyclo[CCH(O)CH2CH2CCHCH2CH]*": "O to 1 Ir; C to 2 Ir (×2); C to 1 Ir (×2)", "CCHCH2CHCCH2CH2CHO*": "C to 3 Ir; C to 1 Ir (×3); C to 2 Ir; O to 2 Ir"}, "along_the_path": {"before": {"eV_against_the_top_on_the_structures_mesh": -0.86, "parting_C2–C4_Å": 1.52, "bonded": "O to 1 Ir; C to 2 Ir (×2); C to 1 Ir (×2)"}, "top": {"eV_against_the_top_on_the_structures_mesh": 0.0, "parting_C2–C4_Å": 2.09, "bonded": "O to 1 Ir; C to 3 Ir; C to 1 Ir (×2); C to 2 Ir"}, "after": {"eV_against_the_top_on_the_structures_mesh": -0.44, "parting_C2–C4_Å": 2.86, "bonded": "O to 1 Ir; C to 3 Ir; C to 1 Ir (×2); C to 2 Ir"}}, "at_the_top": {"bonds_to_the_slab_Å": {"O1–Ir(s)": [2.04], "C4–Ir(s)": [2.04, 2.04, 2.33], "C5–Ir(s)": [2.16], "C10–Ir(s)": [2.12], "C12–Ir(s)": [2.1, 2.11]}, "own_bonds_Å": {"O1–C2": 1.3, "C4–C5": 1.45, "C5–C7": 1.52, "C7–C10": 1.53, "C10–C12": 1.5, "C12–C13": 1.52, "C2–C16": 1.51, "C13–C16": 1.55}, "bader_charge_e": -0.73, "bader_charges_e": {"O1": -1.06, "C2": 0.73, "C4": -0.35, "C5": -0.09, "C7": 0.05, "C10": -0.09, "C12": -0.2, "C13": 0.05, "C16": 0.04}, "work_function_eV": {"clean": 5.75, "with_it": 4.43}, "d_band_centre_of_the_bonded_atoms_when_clean_eV": -2.13, "largest_move_of_a_slab_atom_Å": 0.14, "wavenumbers_cm-1": "517i 119 133 178 207 252 266 284 341 346 415 424 439 453 499 564 580 654 728 765 814 820 864 872 879 935 942 980 988 1035 1077 1130 1138 1147 1173 1191 1240 1275 1284 1293 1314 1345 1391 1395 1430 2855 2860 2905 2910 2920 2928 2940 2991 3027", "structure_Å": "O1 0.00 0.00 2.09; C2 0.93 -0.59 2.77; H3 0.70 -1.59 3.18; C4 2.30 -1.49 1.47; C5 3.48 -2.03 2.15; H6 3.32 -2.97 2.70; C7 4.51 -1.10 2.77; H8 5.48 -1.62 2.78; H9 4.26 -0.93 3.84; C10 4.67 0.24 2.06; H11 5.42 0.86 2.58; C12 3.44 1.03 1.73; C13 2.50 1.47 2.85; H14 3.07 2.07 3.57; H15 1.72 2.13 2.43; C16 1.80 0.32 3.61; H17 2.51 -0.29 4.19; H18 1.11 0.78 4.34; Ir(s) -0.24 -0.03 0.06; Ir(s) 1.13 -2.42 0.09; Ir(s) 3.91 -2.44 0.07; Ir(s) 2.51 0.02 0.12; Ir(s) 5.31 -0.05 0.05; Ir(s) 3.86 2.32 0.14"}}, "run_times": ["a search for a fragment's poses with the learned potential PET-MAD (114 atoms): 738 s on 16 vCPUs (AMD EPYC).", "a search for a step's saddles with the learned potential PET-MAD (114 atoms): 1,340 s on 16 vCPUs (AMD EPYC).", "rev-vdW-DF2 search for a saddle and its ends in our DFT code, with the learned potential PET-MAD choosing the steps (114 atoms): 961 s on 16 vCPUs (AMD EPYC).", "rev-vdW-DF2 relaxation of a slab in our DFT code (96 atoms): 58 s on 16 vCPUs (AMD EPYC).", "rev-vdW-DF2 single point on a slab in our DFT code, with a search for lower electronic states, 3 runs (96 to 114 atoms): 30 to 639 s each on 16 vCPUs (AMD EPYC).", "r²SCAN+rVV10 single point on a slab in our DFT code, with a search for lower electronic states, 2 runs (96 to 114 atoms): 206 to 247 s each on 16 vCPUs (AMD EPYC).", "optB88-vdW single point on a slab in our DFT code, with a search for lower electronic states, 2 runs (96 to 114 atoms): 52 to 100 s each on 16 vCPUs (AMD EPYC).", "RPBE single point on a slab in our DFT code, with a search for lower electronic states, 2 runs (96 to 114 atoms): 39 to 93 s each on 16 vCPUs (AMD EPYC).", "searches for saddles and their ends with a learned potential, and not DFT (114 atoms): 18 s on one shared H100.", "rev-vdW-DF2 force constants of an adsorbate by finite differences in our DFT code, 3 runs (114 atoms): 1,047 to 1,070 s each on 16 vCPUs (AMD EPYC)."]}